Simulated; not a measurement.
{"formula": "Ba2AgWO6", "space_group": "C2/m", "property": "band gap and magnetic moments under pressure", "method": {"name": "r²SCAN, from cells of slightly less and more volume with the shape and atoms relaxed, at 0 K", "program": "dft", "known_error": "In our tests of r²SCAN on nine mostly stiff crystals without moments, the gap's dE/d ln V was on average 1.0 eV from the measured one and its dE/dP 7 meV per GPa, though a soft crystal's error per GPa can be many times that, and those tests say nothing of a magnet's slopes."}, "notes": ["The slopes leave out spin–orbit coupling, which can change them.", "The remaining notes are on the crystal's structure and ground state.", "r²SCAN can choose the wrong magnetic order, or give one to a crystal that really has none."], "caution": "Some of these results are doubtful; see the notes after them.", "structure": {"cell": {"a": 10.542, "b": 5.727, "c": 5.769, "beta": 122.89}, "sites": [["Ag", "2a", 0, 0, 0], ["Ba", "4i", 0.2498, 0, 0.7443], ["W", "2d", 0, 0.5, 0.5], ["O", "4i", 0.2865, 0, 0.2437], ["O", "8j", 0.0236, 0.263, 0.2894]], "relaxed_in": "r²SCAN", "starting_structure": "a calculated one from the Alexandria database"}, "values": {"gap_slope_with_pressure_meV_per_GPa": null, "gap_slope_with_log_volume_eV": null, "least_direct_gap_slope_with_log_volume_eV": 0.8, "log_moment_slope_with_log_volume": 0.3, "hydrostatic_bulk_modulus_GPa": 110}, "ground_state": {"method": "r²SCAN", "program": "dft", "energy_above_hull_meV_per_atom": 42, "band_gap_eV": 0.57, "band_gap_with_spin_orbit_eV": 0.56, "magnetic_order": "antiferromagnetic"}, "notes_on_the_results": {"notes": ["With 2% less and more volume (steps of 0.02 in ln V), and the shape and atoms relaxed, in the same magnetic order, the pressure changes by +2.36 and −2.06 GPa, which is a bulk modulus of 110 GPa. Each 1% of volume changes a by 0.44%, b by 0.20% and c by 0.21%, and the angles too.", "The r²SCAN gap changes by −20 meV when squeezed and by +10 meV when stretched. Those make no single slope. The squeezed side alone gives a dE/d ln V of 1.00 eV and the stretched side 0.52, and neither counts as a result.", "The least direct gap changes by −20 meV when squeezed and by +12 meV when stretched, so its dE/d ln V is 0.80 eV and its dE/dP is −7.2 meV per GPa. The two sides differ, so that slope is rough.", "The integral of the spin density's size, which is 0.08 μB per atom, changes by −0.56% when squeezed and by +0.64% when stretched, so d ln m/d ln V is 0.30.", "Its elastic constants didn't settle whether the structure is mechanically stable, and these results are for it with its symmetry kept.", "A slope of under 1 eV in the volume is within the method's error, so even its sign is unsure.", "The remaining notes are on the crystal's structure and ground state.", "Without a U, the gap in r²SCAN of a compound with moments on an open d shell can be several times too narrow."]}, "run_times": {"this_property": ["r²SCAN relaxation in a fixed cell, 9 runs (20 atoms, 147 k-points, spin-polarised): from 34 s (3 steps) to 49 s (4 steps) on 16 vCPUs (AMD EPYC), summing to 6.1 min.", "r²SCAN single point with band energies, 3 runs (20 atoms, 147 k-points, bands at 45 k-points, spin-polarised): 22 to 27 s each on 16 vCPUs (AMD EPYC), summing to 75 s.", "Together these used 2.0 vCPU-hours."]}}